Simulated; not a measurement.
{"compound": "Lu(ptac)3(bipy)", "formula": "C34H38F9LuN2O6", "g_per_mol": 916.6, "ligands_with_charges_guessed_from_their_bond_lengths": {"ptac": "CC(C)(C)C(=O)C=C([O-])C(F)(F)F, bound by 2 O in the start", "bipy": "c1ccnc(c1)-c1ccccn1, bound by 2 N in the start"}, "crystal": "This packing is hypothetical. The start is the measured structure of Er(ptac)3(bipy) (at 293 K, Pablo Martin-Ramos et al., 2013, doi:10.1039/C3TC00649B; COD 7233199), with its Er replaced by Lu. A real crystal of the compound, if there is one, may pack or join in another way, which would probably make it less volatile. As it's used here, it's in P-1 and is made of molecules, with 2 C34H38F9LuN2O6 in a primitive cell.", "method": "Plane-wave PAW DFT in VASP 6.6.1, at 520 eV, without spin–orbit coupling. rev-vdW-DF2 relaxed the crystal, with its cell and in its starting symmetry unless a mode at Γ proved clearly unstable, and the free molecule. r²SCAN-D4, r²SCAN+rVV10 and, in all but the dearest crystals, PBE0-D4 are single points on those structures. The compound is taken to stay this crystal and to evaporate whole: melting, other crystal forms, the loss of a ligand and decomposition weren't calculated, so a value doesn't show that it can be sublimed. Each molecule is in a cube that keeps it over 9 Å from its images, with a dipole correction. The crystal's k-mesh is 2×2×1 for its energies, in a primitive cell of 9.5×11.9×17.4 Å, and repeats over at least 10.5 Å for its relaxation. PBE0's exact exchange is cut off at 7 Å in both phases. No larger or smaller molecule was tried in the vapour. Its vibrations weren't calculated, so it has no vapour pressure, and the crystal's stability is untested.", "known_errors": ["In a check against measurements, rev-vdW-DF2 met our marks for enthalpies and temperatures, but missed our mark for changes between like compounds. They're mostly halides, carbonyls, cyclopentadienyls and β-diketonates, with no amide or alkoxide. Some vibrations, single points and gases' shapes were redone after its first scores.", "On 69 measured crystals the enthalpy's mean error was 13% in rev-vdW-DF2, 13% in r²SCAN-D4, 19% in r²SCAN+rVV10 and 11% in PBE0-D4, with biases of +8%, +3%, +17% and +3%. Part of that is the measurements', as two of one compound differ by 13% on average, in the 39 that have several. In rev-vdW-DF2 the change between 92 like pairs was off by 14 kJ/mol (81% of its mean size), with the right sign in 40 of the 53 changes of 10 kJ/mol or more.", "On 29, the kelvins at which a measured pressure is reached were off by 8%, 12%, 8% and 12%, in that order of methods, and the pressures by a mean 1.0, 1.6, 1.0 and 1.7 powers of ten. For the 16 metal-organics, hypothetical packings included, log10 of the calculated pressure over the measured one averaged +1.2, +1.9, +0.1 and +2.4, and 9 M(acac)3's entropies of sublimation were 12 to 20% too high, which r²SCAN+rVV10's high enthalpies offset.", "Hypothetical packings were off by 24% in 25 enthalpies and 15% in 6 temperatures, in rev-vdW-DF2. The worst temperature, ZrBr4's, was off by -44%.", "A second DFT program, our DFT code, repeated 44 early crystals' static energies on the same structures. It differed by a mean 1.5% in r²SCAN+rVV10, but was always lower in rev-vdW-DF2: by 4 to 7% for compounds with carbon, and by up to 18% for halides.", "In small crystals, 680 eV (six tested) or finer grids (five) moved the static energies by 0.6% at most. Another 3 Å on the least vacuum and the mesh's least repeat (eleven) moved them by up to 0.3%, or 2% in SbI3. A larger cell for the vibrations moved six crystals' entropies by up to 1.6%, and their lowest optical modes by up to 7%, but in 39 whose first cell had forces of over 0.04 eV/Å it moved the entropy by up to 6%, and in 17 of those a low mode by 10 to 58%. ", "For a random 30 early molecules of over 35 atoms, a longer search of the gas's shapes, from another seed, gained at most 0.6 kJ/mol (0.3% of the static energy). "], "spin": {"net_unpaired_electrons": "0", "about": "No other spin of the crystal's own molecule was calculated. The 4f shell of Lu is held in the core, and isn't counted."}, "sublimation": [{"change": "Lu(ptac)3(bipy), crystal → Lu(ptac)3(bipy), gas", "static_energy_kJ_per_mol": {"rev-vdW-DF2": 205.7, "r²SCAN-D4": 188.8, "r²SCAN+rVV10": 223.6, "PBE0-D4": 177.4, "range": "46.2 kJ/mol, 23% of their mean size"}, "enthalpy_at_298_K_kJ_per_mol_guessed_as_2RT_less": {"rev-vdW-DF2": 200.7, "r²SCAN-D4": 183.8, "r²SCAN+rVV10": 218.6, "PBE0-D4": 172.5, "range": "46.1 kJ/mol, 24% of their mean size"}}], "parts_of_the_first_static_energy_kJ_per_mol": {"parting_the_rigid_molecules_in_rev-vdW-DF2": 223.0, "their_relaxing_in_the_gas_in_rev-vdW-DF2": -17.3, "the_D4_term_of_r²SCAN-D4": 115.5, "the_D4_term_of_PBE0-D4": 185.7}, "in_rev-vdW-DF2": {"mean_bonds_Å": {"relaxed_crystal": {"Lu–O": 2.268, "Lu–N": 2.482}, "gas": {"Lu–O": 2.257, "Lu–N": 2.488}}, "crystal": {"density_g_per_cm3": 1.667, "short_contacts_between_molecules_Å": {"F···H": 2.4, "C···H": 2.72, "O···H": 2.47, "Lu···C": 4.2}, "space_group": "P-1", "hall_symbol": "-P 1", "cell_Å_and_degrees": [9.49, 11.886, 17.4, 98.735, 102.812, 102.547], "fractional_sites": "Lu 0.4466 0.4499 0.2420; F 0.0492 0.1305 0.2500; F 0.0294 0.2435 0.3572; F 0.1339 0.0973 0.3702; F 0.1398 0.7330 0.1929; F 0.1035 0.6887 0.3064; F 0.2419 0.8628 0.3069; F 0.0117 0.3172 0.0054; F 0.9253 0.1886 0.0730; F 0.0168 0.1327 0.9724; O 0.2639 0.3431 0.2878; O 0.3090 0.5814 0.2573; O 0.2481 0.3596 0.1303; O 0.5677 0.4139 0.3586; O 0.6115 0.6209 0.3115; O 0.4722 0.2679 0.2040; N 0.6855 0.4613 0.2057; N 0.4775 0.5572 0.1316; C 0.9555 0.4677 0.1657; C 0.5187 0.6904 0.0155; C 0.9209 0.4104 0.2259; C 0.3830 0.6675 0.0361; C 0.8549 0.5237 0.1272; C 0.6323 0.6448 0.0530; C 0.3988 0.2606 0.3890; C 0.4849 0.7700 0.3178; C 0.2527 0.1554 0.1067; C 0.7844 0.4088 0.2433; C 0.3681 0.6013 0.0947; C 0.7209 0.5202 0.1491; C 0.6081 0.5769 0.1103; C 0.2733 0.2699 0.3340; C 0.3442 0.6930 0.2832; C 0.1930 0.2512 0.0967; C 0.5423 0.3389 0.4021; C 0.6167 0.7290 0.3316; C 0.3951 0.1689 0.1598; C 0.1220 0.1843 0.3280; C 0.2080 0.7455 0.2731; C 0.0368 0.2221 0.0365; C 0.6642 0.4341 0.5441; C 0.6552 0.2196 0.4976; C 0.8215 0.3774 0.4541; C 0.8366 0.8353 0.2958; C 0.8706 0.7539 0.4223; C 0.7701 0.9321 0.4172; C 0.5906 0.0867 0.1176; C 0.5431 0.0697 0.2521; C 0.3571 0.9457 0.1260; C 0.6705 0.3402 0.4738; C 0.7724 0.8140 0.3682; C 0.4683 0.0662 0.1635; H 0.0610 0.4690 0.1502; H 0.5361 0.7421 0.9700; H 0.9992 0.3679 0.2583; H 0.2898 0.7001 0.0075; H 0.8808 0.5695 0.0804; H 0.7386 0.6607 0.0372; H 0.3843 0.1941 0.4251; H 0.4923 0.8630 0.3369; H 0.1885 0.0689 0.0709; H 0.7507 0.3638 0.2890; H 0.2642 0.5818 0.1131; H 0.7564 0.4421 0.5975; H 0.5576 0.4109 0.5607; H 0.6763 0.5207 0.5272; H 0.6434 0.1493 0.4455; H 0.5594 0.1955 0.5232; H 0.7566 0.2224 0.5439; H 0.8329 0.3101 0.4064; H 0.9128 0.3872 0.5082; H 0.8346 0.4618 0.4343; H 0.8410 0.7514 0.2607; H 0.9509 0.8936 0.3175; H 0.7679 0.8775 0.2553; H 0.8768 0.6702 0.3882; H 0.8254 0.7353 0.4736; H 0.9846 0.8125 0.4466; H 0.8858 0.9869 0.4433; H 0.7185 0.9199 0.4673; H 0.7102 0.9826 0.3798; H 0.6497 0.0164 0.1203; H 0.6735 0.1720 0.1445; H 0.5416 0.0847 0.0536; H 0.4594 0.0548 0.2869; H 0.6243 0.1552 0.2807; H 0.6025 0.9998 0.2545; H 0.2620 0.9323 0.1532; H 0.4142 0.8760 0.1366; H 0.3129 0.9341 0.0604"}, "gas": {"Lu(ptac)3(bipy)": {"search": "The learned potential OrbMol-v2 relaxed 32 shaken starts, with any groups turned, and no other isomer tried. DFT relaxed the shape that it has in the crystal's start, and the potential's lowest. The second ended lower, by 0.7 kJ/mol.", "ligand_atoms_at_bonding_distance": "Lu has 2 N and 6 O", "dipole_D": 13.37, "structure_Å": "Lu 0.204 -0.065 -0.018; F -4.554 0.249 -0.472; F -4.449 1.210 1.501; F -5.221 -0.839 1.313; F 0.528 4.804 0.217; F -0.849 4.411 1.884; F 1.214 5.037 2.290; F -0.855 1.925 -4.524; F -2.192 2.779 -3.005; F -2.967 1.320 -4.448; O -1.967 0.258 0.457; O 0.119 2.068 0.693; O -0.536 0.862 -1.914; O -0.260 -1.585 1.583; O 1.857 0.129 1.534; O -0.767 -1.775 -1.165; N 2.008 -1.651 -0.627; N 2.148 0.934 -1.228; C 4.144 -3.422 -0.853; C 4.424 2.188 -2.223; C 2.898 -3.871 -0.420; C 3.235 2.898 -2.076; C 4.302 -2.079 -1.179; C 4.451 0.837 -1.888; C -2.617 -1.635 1.775; C 1.956 2.390 2.203; C -2.108 -0.717 -2.797; C 1.859 -2.948 -0.326; C 2.119 2.228 -1.576; C 3.211 -1.209 -1.055; C 3.288 0.231 -1.396; C -2.829 -0.481 1.018; C 0.852 2.781 1.446; C -1.476 0.517 -2.700; C -1.315 -2.104 2.075; C 2.399 1.044 2.229; C -1.693 -1.839 -2.034; C -4.273 0.031 0.843; C 0.436 4.265 1.473; C -1.889 1.635 -3.672; C -0.717 -2.523 4.424; C -2.364 -4.081 3.333; C 0.047 -4.133 2.654; C 4.644 -0.010 2.191; C 3.038 -0.489 4.066; C 4.192 1.739 3.933; C -3.867 -3.064 -1.894; C -2.239 -3.602 -3.747; C -1.732 -4.271 -1.382; C -1.109 -3.227 3.106; C 3.574 0.601 3.116; C -2.376 -3.197 -2.266; H 4.987 -4.110 -0.939; H 5.323 2.677 -2.604; H 2.726 -4.916 -0.157; H 3.161 3.954 -2.338; H 5.269 -1.715 -1.523; H 5.369 0.266 -2.016; H -3.483 -2.130 2.203; H 2.456 3.140 2.806; H -2.907 -0.830 -3.525; H 0.862 -3.241 0.002; H 1.160 2.734 -1.449; H 0.189 -1.915 4.283; H -0.518 -3.275 5.205; H -1.527 -1.865 4.777; H -2.728 -4.524 2.392; H -3.183 -3.504 3.785; H -2.124 -4.905 4.022; H 0.247 -4.893 3.426; H 0.962 -3.549 2.489; H -0.207 -4.661 1.718; H 5.025 0.739 1.477; H 4.227 -0.855 1.624; H 5.494 -0.374 2.791; H 2.586 -1.310 3.491; H 2.274 -0.078 4.746; H 3.861 -0.891 4.678; H 5.019 1.344 4.544; H 3.461 2.194 4.619; H 4.604 2.531 3.287; H -4.375 -4.028 -2.061; H -4.377 -2.299 -2.498; H -3.984 -2.794 -0.833; H -1.180 -3.662 -4.043; H -2.740 -2.889 -4.417; H -2.695 -4.593 -3.903; H -0.668 -4.408 -1.632; H -2.249 -5.231 -1.532; H -1.801 -3.998 -0.318"}}}, "run_times": ["r²SCAN single point on a molecule, to choose its spin, in VASP (90 atoms): 179 s on 32 vCPUs (AMD EPYC).", "rev-vdW-DF2 relaxation of a crystal and its cell in VASP (180 atoms): 4,499 s on 16 vCPUs (AMD EPYC).", "single points on a crystal, up to r²SCAN+rVV10, in VASP (180 atoms): 2,608 s on 16 vCPUs (AMD EPYC).", "single points on a crystal, up to PBE0, in VASP (180 atoms): 51,418 s on 32 vCPUs (AMD EPYC).", "rev-vdW-DF2 single point on a molecule in its crystal's shape, in VASP (90 atoms): 493 s on 32 vCPUs (AMD EPYC).", "a search of a molecule's shapes, with the learned potential OrbMol-v2 (90 atoms): 351 s on 8 vCPUs (Intel Xeon).", "rev-vdW-DF2 relaxation of a molecule in VASP, 2 runs (90 atoms): 4,267 to 5,954 s each on 32 vCPUs (AMD EPYC).", "single points on a molecule, up to r²SCAN+rVV10, in VASP (90 atoms): 2,562 s on 32 vCPUs (AMD EPYC).", "single points on a molecule, up to PBE0, in VASP (90 atoms): 3,506 s on 32 vCPUs (AMD EPYC)."]}